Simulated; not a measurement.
{"property": "capture of carriers at a defect's level", "host": "β-Si₃N₄", "formula": "Si3N4", "space_group": "P6_3/m", "defect": "C on a site of Si next to C on a site of Si", "symbol": "C_Si–C_Si", "level": "(+1/0)", "method": "Every value is calculated by DFT, and not measured, in our plane-wave PAW DFT code. Each is under its method's name: the screened hybrid HSE06; DD-r²SCAN, which is r²SCAN with a share of 1/ε∞ = 0.248 of unscreened exact exchange; the middle-range hybrid HISS; or plain r²SCAN, whose gap is too narrow. The cell has 168 sites, on r²SCAN's lattice, with one mean-value k-point and smooth cutoffs centred on 480 eV (HSE06 and HISS) and 510 eV (DD-r²SCAN and r²SCAN). Each charge's start came from a search of many sites, shapes and spins in r²SCAN and HSE06, on an earlier build. HSE06 relaxed those starts. To find two states that a downhill path joins, one charge's structure is then given the other charge and relaxed. Each method relaxed both states at those spins, and followed each along the line through the minima, with closed shells kept unpolarised. Lower electronic states were searched for at both minima's structures, and not at the other points. The points take a looser SCF tolerance than the default, which moved a test's energy by under 0.2 meV. Where the carrier leaves its orbital on the defect, the difference of the two curves is extended as a straight line. Levels have Kumagai and Oba's correction (Phys. Rev. B 89, 195205), and count from that method's own band edges. The ions beyond the cell are added, as a second vibration that a point charge displaces, to the relaxation energies, Huang–Rhys factors, light, barriers and cross-sections. Cross-sections follow Alkauskas, Yan and Van de Walle (Phys. Rev. B 90, 075202), on each method's anharmonic curves. All take HSE06's electron–phonon coupling with the bands within 26 meV of the edge, uncorrected for the cell's charge, and a point charge's Sommerfeld factor at HSE06's harmonic mean mass. That analysis is by our own code. There is no spin–orbit coupling, dispersion term, vibrational entropy or narrowing of the gap by vibrations.", "lab_check": {"result": "This kind missed most of the marks that were set before it was compared with measurements. Only its levels passed. The figures are HSE06's, mostly for Si, Ge and GaN, and no gate oxide or silicon nitride was checked.", "levels": "Passed in HSE06 and DD-r²SCAN, and missed in the other two. 55 of 57 were found, and missed by 0.13 eV on average (10% of the gap), and by up to 0.67. DD-r²SCAN's missed by 0.13, HISS's by 0.18 and r²SCAN's by 0.28. Differences within a host missed by 0.14 eV, which is 90% of their mean size, though those over 0.2 eV had the right sign in 93% of pairs. The only three in oxides (Ga₂O₃ and ZnO) were all about 0.4 eV too shallow (34 to 71% of their depth). HSE06's gaps of GaN and AlN are 8% too narrow, and the other hybrids' 5 to 16% too wide. Oxides' gaps may be further off.", "relaxation_energies": "Missed. 20 were too large by 0.17 eV on average (53% of the measured mean), as an offset and not a factor, and the other hybrids' were larger still. In GaN about 0.07 eV of that comes from how the measured ones are defined. Changes within a host were good to 28%, and those over 0.1 eV had the right sign in 96% of pairs. Ten phonon energies were 37% too low, largely as they leave out the ions beyond the cell.", "light": "Missed. All 16 energies were too low, by 0.45 eV on average (17%; DD-r²SCAN's missed by 12% and HISS's by 11%) and by up to 1.3 in ZnO, though changes over 0.2 eV within a host all had the right sign. Ten widths in GaN were within 11% on average, but their order was unreliable.", "cross_sections": "Missed badly. 30 of 44 got a value. The 16 that release under three times their relaxation energy were off by a median factor of 10, and by up to 10⁵. The other 14 were off by a median factor of about 6,000, and by up to 10¹⁰ or more, nearly all too low, as were all 7 at attractive centres.", "barriers": "Missed. The cross-sections' own had a value for only 11, which missed by 0.02 eV on average, or as much as their size. Of the 16 classical barriers on the curves, 8 were under 0.1 eV, and the rest were 0.12 to 2.3 eV. So a high barrier or a small cross-section here doesn't show that the real capture is slow."}, "known_error": "A random sample, of 69 levels of 25 defects, was repeated in HSE06 in a cell about twice as large, at one k-point. In gaps over 2 eV the levels moved by 0.3% of the gap on average, the relaxation energies by 1.5% of their mean and the barriers by 5% of theirs. In narrower gaps those were 1.3%, 7% and 27%, the last mostly in a few cases. Cross-sections typically moved under twofold, but at worst by over 10⁵ (in Ge). By the later, fuller set of those repeats, about one in nine distances between the minima, and one in seven Huang–Rhys factors, moved by 10% or more. Searching 26 crossings in all coordinates changed their barriers by about 20% of their mean, and lowered 5 by over 0.1 eV. In a small cell, VASP's HSE06 repeated 172 sums of the two relaxation energies to 0.3% of their mean in the wider gaps, and to 0.5% in the narrower. In one more it ended in another electronic state, and was 55% higher. A barrier that rests on an extended curve is rough. Searching 61 defects again, with three times the random moves, found a lower state at 7 of their 183 stable charges (4%).", "definitions": "Q is the mass-weighted distance along the straight line from the higher charge's minimum (x = 0) to the lower's (x = 1). A charge's relaxation energy is its energy at the other's structure above its own minimum. Its phonon energy is from the cell's curvature along Q about that minimum, and its Huang–Rhys factor counts the phonons in its relaxation. A barrier on the curves is the least classical energy at which the two states meet, with the carrier at its band's edge. Tunnelling or a crossing off the line can make a real activation energy far lower, and a repulsive centre's field adds to it. Marcus's is (released − λ)²/4λ, for the mean relaxation energy λ, where the two are within twofold. A capture is inverted if it releases more than the final charge's relaxation energy. Light's energies are vertical ones, between the level and that band's edge. They're given where they lie in the gap and both charges keep the carrier on the defect, and don't show that it glows. A width is at half height, for a Gaussian. It takes one vibration along the line for all those in the cell, and so is narrower than they would give wherever soft and stiff ones both take part. A cross-section is for direct capture by many phonons alone, into one final structure, and is the coefficient over √(3kT/m), with the density-of-states mass. It leaves out capture through excited or hydrogen-like states, other vibrations, Auger capture and light, so a real one can be far larger. The carrier is taken to be in its band, though many oxides trap holes by themselves. A host's atom between the sites, with an empty site beside it, has sometimes just swung aside by about 1 Å, with its bonds whole. A small v is a vacancy.", "notes_with_values_in_HSE06_unless_they_name_another_method": ["Some of these results are doubtful; see the notes after them."], "band_gap_eV": {"HSE06": 5.77, "DD-r²SCAN": 6.95, "HISS": 6.62, "r²SCAN": 4.99}, "level_above_valence_band_eV": {"HSE06": 1.43, "DD-r²SCAN": 2.06, "HISS": 2.03, "r²SCAN": 0.78}, "distance_between_the_minima_u½Å": {"HSE06": 1.0, "DD-r²SCAN": 1.0, "HISS": 0.97, "r²SCAN": 1.04}, "longest_move_of_an_atom_Å": {"HSE06": 0.14, "DD-r²SCAN": 0.15, "HISS": 0.13, "r²SCAN": 0.16}, "part_of_each_relaxation_energy_from_ions_beyond_the_cell_eV": 0.21, "states": [{"charge": 1, "net_spin_μB": 1, "structure_in_HSE06": "One C lies on a 4-fold site of Si, with 4 N at 1.46 to 1.53 Å. One C lies 0.69 Å from a 4-fold site of Si, with 3 N at 1.36 to 1.40 Å. Those two atoms are 3.69 Å apart.", "relaxation_is_a_rough_one_from_an_extended_curve_in": "r²SCAN", "relaxation_energy_eV": {"HSE06": 0.96, "DD-r²SCAN": 1.07, "HISS": 1.06, "r²SCAN": 0.89}, "phonon_energy_meV": {"HSE06": 79, "DD-r²SCAN": 83, "HISS": 85, "r²SCAN": 75}, "Huang_Rhys_factor": {"HSE06": 11.0, "DD-r²SCAN": 12.0, "HISS": 12.0, "r²SCAN": 11.0}}, {"charge": 0, "net_spin_μB": 0, "structure_in_HSE06": "One C lies on a 4-fold site of Si, with 4 N at 1.34 to 1.62 Å. One C lies 0.64 Å from a 4-fold site of Si, with 3 N at 1.37 to 1.40 Å. Those two atoms are 3.54 Å apart.", "relaxation_energy_eV": {"HSE06": 1.02, "DD-r²SCAN": 1.09, "HISS": 1.08, "r²SCAN": 0.99}, "phonon_energy_meV": {"HSE06": 87, "DD-r²SCAN": 91, "HISS": 94, "r²SCAN": 83}, "Huang_Rhys_factor": {"HSE06": 11.0, "DD-r²SCAN": 11.0, "HISS": 11.0, "r²SCAN": 11.0}}], "electron_capture": {"reaction": "C_Si–C_Si(+1) + e⁻ → C_Si–C_Si(0)", "centre": "attractive", "energy_released_eV": {"HSE06": 4.33, "DD-r²SCAN": 4.89, "HISS": 4.59, "r²SCAN": 4.2}, "barrier_on_the_curves_eV": {"HSE06": "over 2.5", "DD-r²SCAN": "over 2.5", "HISS": "over 2.5", "r²SCAN": "over 2.5"}, "Marcus's_barrier_eV": {"HSE06": "over 2.5", "DD-r²SCAN": "over 2.5", "HISS": "over 2.5", "r²SCAN": "over 2.5"}, "emitted_light_eV": {"HSE06": 3.32, "DD-r²SCAN": 3.8, "HISS": 3.51, "r²SCAN": 3.21}, "its_width_at_0_K_eV": {"HSE06": 0.71, "DD-r²SCAN": 0.73, "HISS": 0.74, "r²SCAN": 0.69}, "absorbed_light_that_frees_the_carrier_eV": {"HSE06": 5.3, "DD-r²SCAN": 5.96, "HISS": 5.66}, "doubts_on_the_cross_section": "In HSE06 the capture releases over three times its relaxation energy, where one vibration gives far too little, and other routes usually take over. The coupling along the line is very weak, as it is where symmetry forbids it, so other vibrations, or a band just past the edge, may carry the capture. An attractive centre often captures much faster through its hydrogen-like states.", "direct_multiphonon_cross_section_at_300_K_cm²": {"HSE06": "under 1e-24", "DD-r²SCAN": "under 1e-24", "HISS": "under 1e-24", "r²SCAN": "under 1e-24"}, "in_HSE06": {"coupling_eV_per_u½Å": 0.0002, "coupling_taken_at": "C_Si–C_Si(0)", "Sommerfeld_factor_at_300_K": 14.0}}, "hole_capture": {"reaction": "C_Si–C_Si(0) + h⁺ → C_Si–C_Si(+1)", "centre": "neutral", "energy_released_eV": {"HSE06": 1.43, "DD-r²SCAN": 2.06, "HISS": 2.03, "r²SCAN": 0.78}, "barrier_rests_on_an_extended_curve_in": "DD-r²SCAN and r²SCAN", "barrier_on_the_curves_eV": {"HSE06": 0.07, "r²SCAN": 0.0}, "Marcus's_barrier_eV": {"HSE06": 0.05, "DD-r²SCAN": 0.22, "HISS": 0.21, "r²SCAN": 0.01}, "emitted_light_eV": {"HSE06": 0.47, "DD-r²SCAN": 1.0, "HISS": 0.97}, "its_width_at_0_K_eV": {"DD-r²SCAN": 0.73, "HISS": 0.75}, "absorbed_light_that_frees_the_carrier_eV": {"HSE06": 2.45, "DD-r²SCAN": 3.15, "HISS": 3.11, "r²SCAN": 1.78}, "direct_multiphonon_cross_section_at_300_K_cm²": {"HSE06": 4.3e-15, "DD-r²SCAN": 2.7e-16, "HISS": 3.7e-16, "r²SCAN": 1.1e-14}, "its_range_among_the_hybrids_in_decades": 1.2, "in_HSE06": {"coupling_eV_per_u½Å": 0.076, "coupling_taken_at": "C_Si–C_Si(+1)", "Sommerfeld_factor_at_300_K": 1.0, "coefficient_at_300_K_cm³_per_s": 5e-08, "cross_section_cm²": {"150 K": 5.9e-15, "450 K": 3.8e-15}, "its_activation_energy_near_300_K_eV": -0.01}}, "agreement_between_methods": {"the_level_lies": {"in the gap's lower half": "HSE06, DD-r²SCAN, HISS and r²SCAN"}, "the_lower_barrier_on_the_curves_is": {"the hole's": "HSE06, DD-r²SCAN, HISS and r²SCAN"}, "the_electron's_capture_is": {"inverted": "HSE06, DD-r²SCAN, HISS and r²SCAN"}, "the_hole's_capture_is": {"inverted": "HSE06, DD-r²SCAN and HISS", "not inverted": "r²SCAN"}, "range_of_λ_among_the_hybrids_as_percent_of_its_mean": 9}, "atoms_in_HSE06": {"orbital_that_takes_the_carrier": "By Löwdin's projections at x = 0.5 and one k-point, which can make like atoms differ, it has 68% on N4 (mostly p), 5% on N7 (mostly p) and 5% on N6 (mostly p), and 2% on the half of the atoms that is furthest from the defect.", "bonds_and_near_distances_that_change_most_Å_from_+1_to_0": ["Si1–N4 1.787 → 1.664", "N4–C1 1.459 → 1.340", "N7–C1 1.530 → 1.620", "N6–C1 1.528 → 1.618", "N5–C1 1.508 → 1.547", "Si1–N10 1.732 → 1.763"], "columns": "atom | place at x = 0, in Å from the defect's middle | move to x = 1, in Å | moments at x = 0 and 1, in μB | Bader charges likewise", "nearest_atoms": ["C1 | 0.90 1.61 0.00 | -0.13 -0.05 0.00 | 0.03 0.00 | 1.25 1.30", "C2 | -0.90 -1.61 0.00 | 0.00 0.05 0.00 | 0.00 0.00 | 1.46 1.45", "N1 | 0.45 -1.74 0.00 | 0.00 0.02 0.00 | 0.00 0.00 | -1.85 -1.85", "N2 | -1.59 -1.59 -1.21 | 0.00 0.02 0.00 | 0.00 0.00 | -1.82 -1.82", "N3 | -1.59 -1.59 1.22 | 0.00 0.02 0.00 | 0.00 0.00 | -1.82 -1.82", "N4 | -0.43 1.02 0.00 | -0.04 0.04 0.00 | 0.70 0.00 | -1.18 -1.73", "N5 | 0.80 3.12 -0.01 | -0.01 -0.01 0.00 | 0.00 0.00 | -1.92 -1.94", "N6 | 1.62 1.14 -1.27 | 0.00 -0.03 -0.03 | 0.03 0.00 | -1.87 -1.94", "N7 | 1.62 1.14 1.26 | 0.00 -0.03 0.03 | 0.03 0.00 | -1.87 -1.94", "Si1 | -2.00 1.87 0.00 | 0.06 -0.04 0.00 | 0.04 0.00 | 3.17 3.18", "N8 | -0.76 0.77 -2.76 | 0.00 0.00 -0.09 | 0.04 0.00 | -2.36 -2.38", "N9 | -0.76 0.77 2.76 | 0.00 0.00 0.09 | 0.04 0.00 | -2.36 -2.38", "N10 | -2.13 2.80 1.46 | -0.03 0.00 0.01 | 0.01 0.00 | -2.39 -2.39"]}, "curves_in_HSE06": {"columns": "x | Q in u½Å | the cell's energy in eV above its own minimum, of C_Si–C_Si(+1) | of C_Si–C_Si(0). Brackets mark a point that the curve leaves out, as one charge's electrons are changing their state there or before it, and a dash one that wasn't obtained.", "points": ["-1.94 | -1.94 | 2.590 | 5.962", "-1.41 | -1.40 | 1.392 | 4.168", "-0.91 | -0.91 | 0.594 | 2.729", "-0.43 | -0.43 | 0.136 | 1.598", "0.00 | 0.00 | 0.000 | 0.810", "0.25 | 0.25 | 0.046 | 0.468", "0.50 | 0.50 | 0.187 | 0.213", "0.75 | 0.75 | 0.424 | 0.055", "1.00 | 1.00 | 0.757 | 0.000", "1.40 | 1.40 | 1.476 | 0.154", "1.79 | 1.78 | (2.200) | 0.621", "2.16 | 2.15 | – | 1.424", "2.53 | 2.52 | – | 2.629"]}, "host_crystal": {"primitive_cell_Å": ["0.0000 0.0000 -2.9061", "3.8027 -6.5865 0.0000", "-7.6055 0.0000 0.0000"], "supercell_matrix": [[0, 2, 1], [0, 1, -1], [-4, -1, 0]], "nearest_image_Å": 13.2, "means_over_directions_in_r²SCAN": {"optical_permittivity": 4.02, "static_permittivity": 7.75, "mean_longitudinal_optical_phonon_meV": 130}, "masses_of_one_band_and_valley_in_HSE06": {"electron": {"density_of_states": 0.71, "harmonic_mean": 0.47}, "hole": {"density_of_states": 1.0, "harmonic_mean": 0.96}}}, "notes_on_the_results": {"notes_with_values_in_HSE06_unless_they_name_another_method": ["This C_Si–C_Si(0) lies 0.12 eV above the lowest that was found at that charge, and so is metastable. The level between the two charges' lowest states is at 1.31 eV from the valence band's edge.", "In the search for starts this pair at 0 lay above its separated parts at every Fermi level, so there it isn't bound, and would last only while they can't move."]}, "run_times": ["HSE06 relaxation and search for lower electronic states in our DFT code, 4 runs (168 atoms): 17 to 27 s each on one H100.", "HSE06 in our DFT code: both charges' relaxations, the points of both curves, and the searches for lower electronic states (168 atoms): 123 s on one H100.", "HSE06 relaxation of the perfect supercell, and band edges in the primitive cell, in our DFT code (168 atoms): 27 s on one H200.", "HSE06 electron–phonon couplings with the band edges in our DFT code (168 atoms): 115 s on one H100.", "DD-r²SCAN in our DFT code: both charges' relaxations, the points of both curves, and the searches for lower electronic states (168 atoms): 150 s on one H100.", "DD-r²SCAN relaxation of the perfect supercell, and band edges in the primitive cell, in our DFT code (168 atoms): 17 s on one H200.", "HISS in our DFT code: both charges' relaxations, the points of both curves, and the searches for lower electronic states (168 atoms): 189 s on one H100.", "HISS relaxation of the perfect supercell, and band edges in the primitive cell, in our DFT code (168 atoms): 37 s on one H200.", "r²SCAN in our DFT code: both charges' relaxations, the points of both curves, and the searches for lower electronic states (168 atoms): 497 s on 32 vCPUs (AMD EPYC 9755).", "r²SCAN relaxation of the perfect supercell, and band edges in the primitive cell, in our DFT code (168 atoms): 12 s on 32 vCPUs (AMD EPYC)."]}